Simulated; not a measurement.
{"formula": "BiNbO4", "space_group": "Pnna", "property": "effective masses", "method": {"name": "r²SCAN without spin–orbit coupling or phonons, as the bare bands' conductivity masses, averaged over each edge's carriers at 300 K", "program": "The DFT code and BoltzTraP2 26.3.1"}, "notes": ["A carrier's mass is the harmonic mean over directions.", "The distance to the next band is the least at one k-point, among the states within 0.1 eV of the edge.", "Spin–orbit coupling on its heavy atoms can change the masses markedly.", "Coordinates of k are in the reciprocal axes of the conventional cell.", "The remaining notes are on the crystal's structure and ground state.", "With spin–orbit coupling a gap in r²SCAN is usually too narrow, so it needn't be nearer the real one than the gap without."], "caution": "Some of these results are doubtful; see the notes after them.", "structure": {"cell": {"a": 5.709, "b": 11.725, "c": 5.017}, "sites": [["Bi", "4c", 0.25, 0, 0.2183], ["Nb", "4d", 0.6514, 0.25, 0.25], ["O", "8e", 0.0826, 0.0985, 0.914], ["O", "8e", 0.1426, 0.6943, 0.0041]], "relaxed_in": "r²SCAN", "starting_structure": "a measured one from the Crystallography Open Database"}, "values": {"electron_mass_mₑ": 1.5, "electron_masses_by_direction_mₑ": {"along b": 1.1, "along a": 1.6, "along c": 2.1}, "electron_density_of_states_mass_mₑ": 3.2, "effective_density_of_conduction_states_at_300_K_per_cm3": 1.4e+20, "conduction_bottom_at": "near k = (0.23, 0, 0)", "distance_to_the_next_conduction_band_eV": 0.0, "hole_mass_mₑ": 3.5, "hole_masses_by_direction_mₑ": {"along a": 2.5, "along b": 3.5, "along c": 6.2}, "hole_density_of_states_mass_mₑ": 4.1, "effective_density_of_valence_states_at_300_K_per_cm3": 2.1e+20, "valence_top_at": "Γ", "distance_to_the_next_valence_band_eV": 0.0}, "ground_state": {"method": "r²SCAN", "program": "dft", "energy_above_hull_meV_per_atom": 0, "magnetic_order": "none"}, "notes_on_the_results": {"notes": ["HSE06 puts the valence top near k = (0, 0, 0.33), so the holes' masses may differ from these.", "The remaining notes are on the crystal's structure and ground state.", "Without spin–orbit coupling, a wide gap in r²SCAN of an oxide of Bi is typically within about 10% of the measured edge of absorption."], "on_the_method": {"known_error": "We have no test on bands as narrow as its holes', whose masses depend strongly on the functional, and whose real carriers often hop as small polarons."}}, "run_times": {"this_property": ["r²SCAN single point with band energies, 6 runs (24 atoms, 24 k-points): from 9 s (bands at 40 k-points) to 45 s (bands at 320 k-points) on 16 vCPUs (AMD EPYC), summing to 3.6 min.", "BoltzTraP2, band interpolation and Boltzmann transport (24 atoms, 9 bands, 728 irreducible k-points): 17 s on 4 vCPUs (Intel Xeon).", "Together these used 59 vCPU-minutes."]}}